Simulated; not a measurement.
{"formula": "BaLaSb2Te6", "space_group": "P2_1/c", "property": "refractive index and optical absorption", "method": {"name": "r²SCAN+rVV10 by independent particles, moved to HSE06's gap, without excitons, local fields, phonons or spin–orbit coupling", "program": "dft", "known_error": "In our tests on 54 crystals with direct gaps over 1.2 eV, it missed the refractive index measured below the gap by 3% on average, while Abbe numbers were about a quarter too high, and absorption near the edge was often only half the measured."}, "notes": ["Coordinates of k are in the reciprocal axes of the conventional cell.", "The remaining notes are on the crystal's structure and ground state.", "Without spin–orbit coupling, a narrow gap in r²SCAN+rVV10 of a compound of Sb, Te, Hg or Tl can be too wide as well as too narrow."], "caution": "Some of these results are doubtful; see the notes after them.", "structure": {"cell": {"a": 4.568, "b": 16.243, "c": 18.278, "beta": 92.72}, "sites": [["Ba", "4e", 0.2441, 0.2131, 0.3303], ["La", "4e", 0.2212, 0.1291, 0.5928], ["Sb", "4e", 0.2173, 0.6208, 0.472], ["Sb", "4e", 0.2424, 0.5214, 0.6957], ["Te", "4e", 0.1899, 0.5355, 0.2051], ["Te", "4e", 0.2153, 0.0787, 0.9126], ["Te", "4e", 0.262, 0.1645, 0.1303], ["Te", "4e", 0.2642, 0.7115, 0.0206], ["Te", "4e", 0.2675, 0.6751, 0.7786], ["Te", "4e", 0.3022, 0.0163, 0.4365]], "relaxed_in": "r²SCAN+rVV10", "starting_structure": "a guess, made by putting other elements into another crystal's structure, and relaxing or resizing it with learned potentials"}, "values": {"refractive_index_at_long_wavelengths": 4.44, "electronic_permittivity": 19.7, "refractive_index_at_589_nm": 4.17, "refractive_index_at_589_nm_by_polarisation": {"at 35° from a": 3.81, "at 32° from c": 4.28, "along b": 4.93}, "birefringence_at_long_wavelengths": 1.415, "birefringence_at_589_nm": 1.123, "abbe_number": null, "onset_of_direct_absorption_at_1_per_μm_eV": 0.93, "onset_above_band_gap_eV": 0.51, "onset_of_direct_absorption_at_10_per_μm_eV": 1.14, "direct_absorption_at_589_nm_per_μm": 60, "efficiency_of_an_ideal_solar_cell_0.5_μm_thick_by_direct_absorption_percent": 7.8}, "ground_state": {"method": "r²SCAN+rVV10", "program": "dft", "energy_above_hull_meV_per_atom": 0, "magnetic_order": "none"}, "notes_on_the_results": {"notes": ["Every transition is moved up by 0.27 eV, which makes the least direct gap 0.86 eV, as in HSE06. The band gap in HSE06 is 0.42 eV, and without phonons nothing is absorbed between the two.", "The transition across r²SCAN+rVV10's least direct gap, at a point near k = (0.4, 0.39, −0.23), is weak: its Kane energy 2|p|²/m is 0.13 eV, as a mean over polarisations. Several states lie at each end, and the Kane energy is summed over those at one end. The first transition at that point whose mean Kane energy is 1 eV or more lies 0.50 eV higher.", "Some polarisation reaches 1 per μm at 0.91 eV, and at 1.10 eV all of them do, a spread of 0.20 eV. The first polarisation lies at 34° from c and the last at 38° from a, 83° apart.", "Up to 8 eV, the mean ε₂, smoothed by 0.1 eV, has a peak of 26 at 1.9 eV.", "Light of 589 nm lies above the direct gap, so the index there is the real part of a complex one, which we haven't tested and which can change fast with the wavelength. The mean index doesn't rise from 656 nm to 486, where it is 4.65 and 3.53, so it has no Abbe number.", "Sunlight (AM1.5G) offers 66.8 mA/cm² above the band gap of 0.42 eV, of which a film 500 nm thick on a mirror, with no reflection at its front, absorbs 51.4 by direct transitions. With only the radiative loss of a perfect absorber with that gap, a film's efficiency would be 7.8%.", "Local fields, which are strong in a molecule or a molecular ion, would lower the index most along its bonds, and can halve the birefringence. If p, d or f levels of Sb and Te form a band edge, spin–orbit coupling mixes them, which can brighten a weak or forbidden transition, though not one that parity forbids, and can shrink the spread between polarisations. r²SCAN+rVV10 misplaces the f levels of La, so the transitions from or to them are unreliable.", "Spin–orbit coupling, which is left out, narrows the least direct gap by 0.07 eV, and may move the onsets by as much.", "The onsets share the error of HSE06's gap. In our tests on 27 semiconductors to which it gave under 1 eV, HSE06 missed the measured gap by 0.2 eV on average."]}, "run_times": {"this_property": ["HSE06 single point with band energies, 7 runs (40 atoms, 4 k-points): from 68 s (bands at 1 k-point) to 5.6 min (bands at 21 k-points) on 32 vCPUs (Intel Xeon), summing to 28 min.", "r²SCAN+rVV10 single point with independent-particle optics (40 atoms, 28 k-points, 14-point k-mesh for the optics, 593 bands, k·p interpolation between the k-points): 6.8 min on 16 vCPUs (Intel Xeon).", "r²SCAN+rVV10 single point with independent-particle optics (40 atoms, 28 k-points, 1 k-point for the optics, 133 empty bands): 2.6 min on 16 vCPUs (Intel Xeon).", "Together these used 17 vCPU-hours."]}}